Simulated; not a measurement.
{"formula": "MgHg2Te3", "space_group": "Cc", "property": "surface energy and band edges", "of": {"face": "(1 1 0)", "terminations": ["Te, with Hg at 0.31 Å and Te at 1.15 Å beneath it as cut", "Hg, with Te at 0.30 Å and Mg at 1.07 Å beneath it as cut"]}, "method": {"name": "r²SCAN+rVV10 on a slab", "program": "dft"}, "notes": ["The cut breaks 6.4 Hg–Te (2.82 to 2.83 Å) and 1.6 Mg–Te (2.78 Å) bonds per nm², for the two new faces together.", "The slab's two sides differ, so its energy and stress are their means, and any pair of numbers is in the order of the terminations.", "The slab is bare and stoichiometric. A learned potential (PET-OMat) chose its cut.", "The values leave out spin–orbit coupling.", "The remaining notes are on the crystal's structure and ground state.", "The ground state's two gaps alone don't show whether spin–orbit coupling has inverted the bands.", "Without spin–orbit coupling, a narrow gap in r²SCAN+rVV10 of a compound of Sb, Te, Hg or Tl can be too wide as well as too narrow.", "With spin–orbit coupling a gap in r²SCAN+rVV10 is usually too narrow, unless the bands are inverted, so it needn't be nearer the real one than the gap without."], "caution": "Some of these results are doubtful; see the notes after them.", "structure": {"cell": {"a": 7.952, "b": 13.764, "c": 7.976, "beta": 109.63}, "sites": [["Mg", "4a", 0, 0.0832, 0], ["Hg", "4a", 0.0017, 0.4171, 1.0021], ["Hg", "4a", 0.0029, 0.2491, 0.504], ["Te", "4a", 0.3723, 0.0841, 0.1258], ["Te", "4a", 0.3799, 0.252, 0.6274], ["Te", "4a", 0.3798, 0.4196, 0.1303]], "relaxed_in": "r²SCAN+rVV10", "starting_structure": "a calculated one from the Open Quantum Materials Database", "slab": {"atoms": 36, "thickness_A": 19.7, "surface_cell": {"a": 7.95, "b": 7.98, "gamma": 99.7}}}, "values": {"mean_surface_energy_J_per_m2": null, "ionisation_energy_eV": null, "electron_affinity_eV": null}, "ground_state": {"method": "r²SCAN+rVV10", "program": "dft", "energy_above_hull_meV_per_atom": 13, "magnetic_order": "none"}, "notes_on_the_results": {"notes": ["As cut, the slab has an electric field inside, from a polar cut or from charge that passes between its sides, and it wasn't relaxed. Another termination of this face needn't have one. Such a field tilts a slab's levels, and makes its energy depend on its thickness. So its figures are unreliable, and none is given as a value."], "on_the_method": {"known_error": "None applies, since it gives no value."}}, "run_times": {"this_property": ["The learned potential PET-OMat, first guess at the structure, which DFT may not use (12 atoms): 6 s on 4 vCPUs (Intel Xeon).", "The learned potential PET-OMat, screening and relaxations of candidate slabs, 3 runs (at most 128 atoms): from 54 s (1 face) to 6.2 min (15 faces) on 16 vCPUs, summing to 8.3 min.", "r²SCAN+rVV10 single point, 20 runs: from 22 s (24 atoms, 9 k-points, cell with vacuum) to 8.8 min (96 atoms, 21 k-points, cell with vacuum) on 16 vCPUs (AMD EPYC), summing to 39 min.", "r²SCAN+rVV10 single point, 4 runs: from 28 s (12 atoms, 80 k-points) to 1.8 min (24 atoms, 16 k-points, cell with vacuum) on 4 vCPUs, summing to 3.9 min.", "r²SCAN+rVV10 single point (24 atoms, 16 k-points, cell with vacuum): 4 s on one H100 GPU.", "r²SCAN+rVV10 relaxation in a fixed cell, 8 runs (cell with vacuum): from 25 s (24 atoms, 9 k-points, 4 steps) to 3.7 min (96 atoms, 3 k-points, 6 steps) on 16 vCPUs (AMD EPYC), summing to 13 min.", "r²SCAN+rVV10 relaxation in a fixed cell (24 atoms, 9 k-points, cell with vacuum, 6 steps): 2.8 min on 4 vCPUs (Intel Xeon Platinum 8488C).", "r²SCAN+rVV10 single point with band energies, 4 runs (cell with vacuum): from 89 s (36 atoms, 16 k-points, bands at 20 k-points) to 7.0 min (96 atoms, 8 k-points, bands at 11 k-points) on 16 vCPUs (AMD EPYC), summing to 14 min.", "r²SCAN+rVV10 single point with band energies, 2 runs (12 atoms, bands at 1 k-point): 29 s (36 k-points) and 44 s (60 k-points) on 4 vCPUs (AMD EPYC).", "HSE06 single point with band energies (12 atoms, 36 k-points, bands at 1 k-point): 2.7 min on 32 vCPUs (Intel Xeon).", "HSE06 single point, 3 runs (24 atoms, 9 k-points, cell with vacuum): 16 to 21 min each on 16 vCPUs (AMD EPYC), summing to 58 min.", "HSE06 single point (60 atoms, 3 k-points, cell with vacuum): 94 min on 32 vCPUs (Intel Xeon).", "Together these used 87 vCPU-hours and 4 s of an H100.", "These runs were for 6 cuts of its faces together."]}}